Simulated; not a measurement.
{"formula": "SrO", "space_group": "P6_3/mmc", "property": "elastic stiffness", "method": {"name": "r²SCAN, from the stresses under strains of about 1% with the atoms relaxed, at 0 K", "program": "dft", "known_error": "In our tests of r²SCAN on semiconductors and insulators without moments, the bulk modulus was typically 6% from the measured one (167 crystals), and the shear modulus 4%, mostly too high (57)."}, "notes": ["The constants are the independent ones, in Voigt's notation, with x along a and y in the plane of a and b.", "The first three moduli are a polycrystal's, as Hill's means of Reuss's and Voigt's bounds, and they give the sound speeds and the Debye temperature. The hydrostatic bulk modulus is a single crystal's, in the limit of zero pressure. The minimum conductivity is Cahill's estimate of what vibrations alone would carry in the same solid fully disordered, at high temperature, and isn't the crystal's.", "An elastically stable crystal can still have unstable vibrations.", "The remaining notes are on the crystal's structure and ground state.", "The gap in r²SCAN is typically 20 to 30% too narrow, by our tests."], "structure": {"cell": {"a": 3.609, "c": 48.526}, "sites": [["Sr", "2a", 0, 0, 0], ["Sr", "2c", "1/3", "2/3", 0.25], ["Sr", "4e", 0, 0, 0.1254], ["Sr", "4f", "1/3", "2/3", 0.0627], ["Sr", "4f", "1/3", "2/3", 0.6873], ["O", "4e", 0, 0, 0.2181], ["O", "4f", "1/3", "2/3", 0.1564], ["O", "4f", "1/3", "2/3", 0.5309], ["O", "4f", "1/3", "2/3", 0.5946]], "relaxed_in": "r²SCAN", "starting_structure": "a guess, made by putting other elements into another crystal's structure, and relaxing or resizing it with learned potentials"}, "values": {"bulk_modulus_GPa": 92.2, "shear_modulus_GPa": 52.5, "young_modulus_GPa": 132, "poisson_ratio": 0.26, "elastically_stable": true, "elastic_constants_GPa": {"C11": 163, "C12": 58.5, "C13": 48.7, "C33": 193, "C44": 45.9}, "density_g_per_cm3": 5.03, "hydrostatic_bulk_modulus_GPa": 92.1, "bulk_modulus_bounds_GPa": [92.1, 92.4], "shear_modulus_bounds_GPa": [51.9, 53.1], "universal_anisotropy_index": 0.12, "bulk_over_shear_modulus": 1.76, "young_moduli_along_x_y_z_GPa": [137, 137, 172], "linear_compressibilities_along_x_y_z_per_TPa": [3.8, 3.8, 3.26], "longitudinal_sound_speed_km_per_s": 5.68, "transverse_sound_speed_km_per_s": 3.23, "mean_sound_speed_km_per_s": 3.59, "debye_temperature_K": 415, "minimum_lattice_thermal_conductivity_W_per_m_K": 1.0}, "measured": ["Measured on SrO (rock salt, Fm-3m): Debye temperature 438.5 K (296 K, from elastic constants, Hill average of single-crystal elastic constants, ultrasonic pulse).", "Measured on SrO (rock salt, Fm-3m): Debye temperature 437.8 K (298 K, from elastic constants, Hill average of single-crystal elastic constants, ultrasonic pulse).", "Measured on SrO (rock salt, Fm-3m): Debye temperature 438.1 K (298 K, from elastic constants, Hill average of single-crystal elastic constants, ultrasonic pulse).", "Measured on SrO (cubic, Fm-3m): Poisson's ratio 0.21 (293 K, polycrystal average from single-crystal data).", "Measured on SrO (phase not stated): Poisson's ratio 0.208 (160 K, Hill average of single-crystal elastic constants).", "Measured on SrO (Fm-3m): Poisson's ratio 0.212 (300 K, Hill average of single-crystal elastic constants).", "Measured on SrO (cubic, Fm-3m): Young's modulus 143 GPa (293 K, polycrystal average from single-crystal data).", "Measured on SrO (Fm-3m): Young's modulus 146.9 GPa (240 K, Hill average of single-crystal elastic constants).", "Measured on SrO (cubic, Fm-3m): Young's modulus 143 GPa (polycrystal, 293 K, isotropic average from single-crystal data).", "Measured on SrO (rocksalt, Fm-3m): bulk modulus 86.7 GPa.", "Measured on SrO (Fm-3m): bulk modulus 89.28 GPa (298 K, isothermal).", "Measured on SrO (rock salt, Fm-3m): bulk modulus 91.21 GPa (single crystal, 298 K, adiabatic, ultrasonic pulse).", "Measured on SrO (rock salt, Fm-3m): density 4.99 g/cm³ (300 K, X-ray density).", "Measured on SrO (cubic, Fm-3m): density 4.99 g/cm³ (single crystal, 300 K).", "Measured on SrO (rock salt, Fm-3m): density 5.009 g/cm³ (298 K, X-ray density).", "Measured on SrO (Fm-3m): longitudinal speed of sound 5.674 km/s (300 K, Hill average of single-crystal elastic constants).", "Measured on SrO (rock salt, Fm-3m): longitudinal speed of sound 5.771 km/s (single crystal, 298 K, Hill average from single-crystal constants, ultrasonic pulse).", "Measured on SrO (phase not stated): longitudinal speed of sound 5.899 km/s (80 K, Hill average of single-crystal elastic constants).", "Measured on SrO (Fm-3m): shear modulus 58.1 GPa (298 K).", "Measured on SrO (Fm-3m): shear modulus 58.7 GPa (300 K, Hill average of single-crystal elastic constants).", "Measured on SrO (rocksalt, Fm-3m): shear modulus 59 GPa.", "Measured on SrO (Fm-3m): transverse speed of sound 3.49 km/s (240 K, Hill average of single-crystal elastic constants).", "Measured on SrO (rock salt, Fm-3m): transverse speed of sound 3.43 km/s (single crystal, 300 K, Hill average from single-crystal constants, ultrasonic pulse).", "Measured on SrO (rock salt, Fm-3m): transverse speed of sound 3.43 km/s (polycrystal)."], "ground_state": {"method": "r²SCAN", "program": "dft", "energy_above_hull_meV_per_atom": 37, "magnetic_order": "none"}, "notes_on_the_results": {"notes": ["The remaining notes are on the crystal's structure and ground state.", "The crystal's relaxation began in space group Cmcm with 32 atoms in the primitive cell, and ended within 0.03 Å of the higher symmetry of space group P6_3/mmc.", "The crystal lies 37 meV per atom above another structure of this formula, a measured one (COD 7200689) in space group Fm-3m."]}, "run_times": {"this_property": ["r²SCAN relaxation in a fixed cell for the elastic constants, 7 runs (32 atoms, 64 k-points): from 18 s (1 step) to 40 s (5 steps) on 16 vCPUs (AMD EPYC), summing to 3.8 min."]}}